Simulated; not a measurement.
{"formula": "Ba3CaIrO6", "space_group": "R-3c", "property": "band gap and magnetic moments under pressure", "method": {"name": "r²SCAN, from cells of slightly less and more volume with the shape and atoms relaxed, at 0 K", "program": "The DFT code (and the DFT code for the ground state's spin–orbit coupling)", "known_error": "In our tests of r²SCAN on nine mostly stiff crystals without moments, the gap's dE/d ln V was on average 1.0 eV from the measured one and its dE/dP 7 meV per GPa, though a soft crystal's error per GPa can be many times that, and those tests say nothing of a magnet's slopes."}, "notes": ["The remaining notes are on the crystal's structure and ground state.", "The ground state's two gaps alone don't show whether spin–orbit coupling has inverted the bands.", "The magnetic orders were compared without spin–orbit coupling, which is strong on Ir, and can change which is lowest.", "r²SCAN can choose the wrong magnetic order, or give one to a crystal that really has none."], "caution": "Some of these results are doubtful; see the notes after them.", "values": {"gap_slope_with_pressure_meV_per_GPa": -7.9, "gap_slope_with_log_volume_eV": 0.82, "least_direct_gap_slope_with_log_volume_eV": 0.62, "log_moment_slope_with_log_volume": 0.08, "hydrostatic_bulk_modulus_GPa": 104}, "structure": {"cell": {"a": 10.253, "c": 11.741}, "sites": [["Ba", "18e", 0.3623, 0, 0.25], ["Ca", "6a", 0, 0, 0.25], ["Ir", "6b", 0, 0, 0], ["O", "36f", 0.0183, 0.168, 0.3939]], "relaxed_in": "r²SCAN", "starting_structure": "a guess, made by putting other elements into another crystal's structure, and relaxing or resizing it with learned potentials"}, "ground_state": {"method": "r²SCAN", "program": "The DFT code, and the DFT code for spin–orbit coupling, in r²SCAN's locally collinear form", "energy_above_hull_meV_per_atom": 0, "band_gap_eV": 0.19, "band_gap_with_spin_orbit_eV": 0.36, "magnetic_order": "ferromagnetic", "kind_of_order_is_decided_in_this_method": false}, "notes_on_the_results": {"notes": ["With 1% less and more volume (steps of 0.01 in ln V), and the shape and atoms relaxed, in the same magnetic order, the pressure changes by +1.06 and −1.02 GPa, which is a bulk modulus of 104 GPa. Each 1% of volume changes a by 0.36% and c by 0.29%.", "The r²SCAN gap changes by −9 meV when squeezed and by +8 meV when stretched, so dE/d ln V is 0.82 eV and dE/dP is −7.9 meV per GPa.", "The least direct gap changes by −7 meV when squeezed and by +6 meV when stretched, so its dE/d ln V is 0.62 eV and its dE/dP is −6.0 meV per GPa.", "The integral of the spin density's size, which is 0.10 μB per atom, changes by −0.08% when squeezed and by +0.08% when stretched, so d ln m/d ln V is 0.08. The net moment doesn't change.", "A slope of under 1 eV in the volume is within the method's error, so even its sign is unsure.", "Spin–orbit coupling may invert the bands, and these values, which leave it out, could then be far off.", "The remaining notes are on the crystal's structure and ground state.", "The magnetic order is undecided, since the lowest states are too close to rank with confidence.", "A distortion to a lower symmetry strains the crystal by up to 0.7% and shifts atoms by up to 0.04 Å, which is averaged out in the structure that is given.", "Without a U, the gap in r²SCAN of a compound with moments on an open d shell can be several times too narrow.", "Spin–orbit coupling takes the ground state's largest spin moment from 0.48 to 0.11 μB.", "The two runs' gaps are 0.36 eV with the coupling and 0.21 eV without it. The gap with the coupling is given as it stands, so its difference from the ground state's own gap includes the change of PAW data. With the coupling, single spins ended up to 60° from their starting order and axis, so its changes include that.", "With spin–orbit coupling, Ir's spin density can point many ways within each atom, and r²SCAN has no unique form for that. The run with it takes the locally collinear form, which follows the spin's direction at each point. The gap and Ir's spin can depend strongly on that choice, and on the code. The projected form, which is the DFT code's default and takes only the spin along one axis, tends to give narrower gaps, and the multicollinear form wider ones. None is known to be the most accurate."]}, "run_times": {"this_property": ["r²SCAN relaxation in a fixed cell, 7 runs (22 atoms, 120 k-points, spin-polarised): from 36 s (1 step) to 94 s (5 steps) on 16 vCPUs (AMD EPYC), summing to 8.0 min.", "r²SCAN single point with band energies, 3 runs (22 atoms, 120 k-points, spin-polarised): from 50 s (bands at 120 k-points) to 59 s (bands at 131 k-points) on 16 vCPUs (AMD EPYC), summing to 2.8 min.", "Together these used 2.9 vCPU-hours."]}}